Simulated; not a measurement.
{"formula": "Fe9Al15O32", "space_group": "C2", "property": "band gap and magnetic moments under pressure", "method": {"name": "r²SCAN+U (U = 2.5 eV on Fe), from cells of slightly less and more volume with the shape and atoms relaxed, at 0 K", "program": "dft", "known_error": "In our tests of r²SCAN on nine mostly stiff crystals without moments, the gap's dE/d ln V was on average 1.0 eV from the measured one and its dE/dP 7 meV per GPa, though a soft crystal's error per GPa can be many times that, and those tests say nothing of a magnet's slopes."}, "notes": ["The remaining notes are on the crystal's structure and ground state.", "In our tests on oxides, the gap in r²SCAN with a U missed measured ones by 0.5 eV on average, and was about as often too wide as too narrow.", "r²SCAN+U can choose the wrong magnetic order, or give one to a crystal that really has none.", "With a U, an order of the d orbitals can distort a crystal far more than it really does."], "values": {"gap_slope_with_pressure_meV_per_GPa": -7.8, "gap_slope_with_log_volume_eV": 1.59, "least_direct_gap_slope_with_log_volume_eV": null, "log_moment_slope_with_log_volume": 0.07, "hydrostatic_bulk_modulus_GPa": 204}, "structure": {"cell": {"a": 10.041, "b": 5.774, "c": 19.167, "beta": 100.48}, "sites": [["Fe", "2a", 0, 0, 0], ["Fe", "4c", 0.0305, 0.5056, 0.095], ["Fe", "4c", 0.0337, 0.0064, 0.5928], ["Fe", "4c", 0.212, 0.0122, 0.157], ["Fe", "4c", 0.2229, 0.5134, 0.6563], ["Al", "2b", 0, 0.5054, 0.5], ["Al", "4c", 0.0064, 0.2648, 0.7495], ["Al", "4c", 0.0057, 0.7647, 0.7485], ["Al", "4c", 0.1218, 0.5099, 0.3754], ["Al", "4c", 0.1309, 0.0089, 0.8736], ["Al", "4c", 0.2439, 0.5154, 0.2506], ["Al", "4c", 0.2499, 0.2522, 0.0007], ["Al", "4c", 0.2497, 0.2559, 0.4995], ["O", "4c", 0.0375, 0.0139, 0.1929], ["O", "4c", 0.0474, 0.5144, 0.6906], ["O", "4c", 0.0596, 0.5162, 0.2001], ["O", "4c", 0.0726, 0.0154, 0.6983], ["O", "4c", 0.0736, 0.2876, 0.4415], ["O", "4c", 0.0736, 0.7269, 0.4425], ["O", "4c", 0.0796, 0.2279, 0.9388], ["O", "4c", 0.0808, 0.7805, 0.9367], ["O", "4c", 0.1709, 0.2945, 0.3085], ["O", "4c", 0.1707, 0.7322, 0.3099], ["O", "4c", 0.1823, 0.2309, 0.8084], ["O", "4c", 0.183, 0.7947, 0.807], ["O", "4c", 0.1851, 0.5046, 0.5509], ["O", "4c", 0.1913, 0.0001, 0.0522], ["O", "4c", 0.2028, 0.5032, 0.0579], ["O", "4c", 0.2092, 0.0069, 0.5591]], "relaxed_in": "r²SCAN+U (U = 2.5 eV on Fe)", "starting_structure": "a calculated one from the Materials Project"}, "ground_state": {"method": "r²SCAN+U", "program": "dft", "energy_above_hull_meV_per_atom": 5, "band_gap_eV": 1.27, "magnetic_order": "antiferromagnetic"}, "notes_on_the_results": {"notes": ["With 2% less and more volume (steps of 0.02 in ln V), and the shape and atoms relaxed, in the same magnetic order, the pressure changes by +4.25 and −3.91 GPa, which is a bulk modulus of 204 GPa. Each 1% of volume changes a by 0.32%, b by 0.34% and c by 0.33%, and the angles too.", "The r²SCAN+U gap changes by −31 meV when squeezed and by +33 meV when stretched, so dE/d ln V is 1.59 eV and dE/dP is −7.8 meV per GPa.", "The least direct gap is given no slope, since the cell folds the bands of a smaller one.", "The integral of the spin density's size, which is 0.64 μB per atom, changes by −0.13% when squeezed and by +0.13% when stretched, so d ln m/d ln V is 0.07.", "The remaining notes are on the crystal's structure and ground state.", "The crystal's relaxation began in space group C2/m with 56 atoms in the primitive cell, and didn't keep that symmetry."]}, "run_times": {"this_property": ["r²SCAN+U relaxation in a fixed cell, 7 runs (112 atoms, 49 k-points, spin-polarised): from 4.6 min (2 steps) to 34 min (6 steps) on 16 vCPUs, summing to 2.6 h.", "r²SCAN+U single point with band energies, 3 runs (112 atoms, 49 k-points, bands at 37 k-points, spin-polarised): 8.6 to 10 min each on 16 vCPUs (Intel Xeon), summing to 29 min.", "Together these used 50 vCPU-hours."]}}